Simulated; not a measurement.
{"formula": "Co2ScSnO6", "space_group": "R3", "property": "refractive index and optical absorption", "method": {"name": "r²SCAN+U by independent particles, moved to HSE06's gap, without excitons, local fields, phonons or spin–orbit coupling", "program": "dft", "known_error": "We have no test on magnets, and in our tests on 54 other crystals with direct gaps over 1.2 eV, it missed the refractive index measured below the gap by 3% on average."}, "notes": ["In a magnet one shift for all transitions is crude, and those within an ion's own shell, which colour many such crystals, are missing.", "The onsets share the error of HSE06's gap. In our tests on 44 magnetic insulators of 3d metals, HSE06 missed the measured gap, mostly an edge of absorption, by 0.7 eV on average, and was usually too wide.", "Coordinates of k are in the reciprocal axes of the conventional cell.", "The remaining notes are on the crystal's structure and ground state.", "In our tests on oxides, the gap in r²SCAN with a U missed measured ones by 0.5 eV on average, and was about as often too wide as too narrow.", "r²SCAN+U can choose the wrong magnetic order, or give one to a crystal that really has none."], "values": {"refractive_index_at_long_wavelengths": 2.14, "electronic_permittivity": 4.59, "refractive_index_at_589_nm": 2.22, "refractive_index_at_589_nm_by_polarisation": {"across c": 2.23, "along c": 2.19}, "birefringence_at_long_wavelengths": 0.036, "birefringence_at_589_nm": 0.036, "abbe_number": 20, "onset_of_direct_absorption_at_1_per_μm_eV": 3.95, "onset_above_band_gap_eV": 0.19, "onset_of_direct_absorption_at_10_per_μm_eV": 4.05, "direct_absorption_at_589_nm_per_μm": 0, "efficiency_of_an_ideal_solar_cell_0.5_μm_thick_by_direct_absorption_percent": 0.0}, "structure": {"cell": {"a": 5.152, "c": 13.982}, "sites": [["Co", "3a", 0, 0, 0], ["Co", "3a", 0, 0, 0.4823], ["Sc", "3a", 0, 0, 0.2022], ["Sn", "3a", 0, 0, 0.691], ["O", "9b", -0.0005, 0.2922, 0.0882], ["O", "9b", 0.0069, 0.6392, 0.262]], "relaxed_in": "r²SCAN+U (U = 2.3 eV on Co)", "starting_structure": "a calculated one from the Alexandria database"}, "ground_state": {"method": "r²SCAN+U", "program": "dft", "energy_above_hull_meV_per_atom": 65, "magnetic_order": "ferromagnetic"}, "notes_on_the_results": {"notes": ["Every transition is moved up by 1.14 eV, which makes the least direct gap 3.95 eV, as in HSE06. The band gap in HSE06 is 3.76 eV, and without a phonon or the flip of a spin nothing is absorbed between the two.", "The transition across r²SCAN+U's least direct gap, at the zone-boundary point k = (0.5, 0, 0.5), is weak: its Kane energy 2|p|²/m is 0.21 eV, as a mean over polarisations (0.31 across c and 0.02 along c). No transition at that point up to 3.0 eV higher has a mean Kane energy of 1 eV. But absorption is strong just above that gap, so the transition across the least direct gap doesn't describe the edge.", "The polarisations' onsets lie close together: their spread, from where one reaches 1 per μm to where all do, is 0.03 eV.", "Up to 11 eV, the mean ε₂, smoothed by 0.1 eV, has peaks of 4.4 at 4.3 eV, 5.7 at 6.7 eV and 4.0 at 9.1 eV."]}, "run_times": {"this_property": ["HSE06 single point with band energies (10 atoms, 4×4×4 k-mesh, bands at 1 k-point, spin-polarised): 31 s on 16 vCPUs (AMD EPYC).", "r²SCAN+U single point with independent-particle optics (10 atoms, 8×8×8 k-mesh, 90 bands, k·p interpolation between the k-points, spin-polarised): 55 s on 16 vCPUs (AMD EPYC).", "r²SCAN+U single point with independent-particle optics (10 atoms, 8×8×8 k-mesh, 1 k-point for the optics, 31 empty bands, spin-polarised): 45 s on 16 vCPUs (AMD EPYC).", "Together these used 35 vCPU-minutes."]}}